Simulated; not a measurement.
{"material": "amorphous SiO₂/largely crystalline HfO₂ with an oxide layer of 50% Mg and 50% Zr", "family": "dipole layers between amorphous silica and largely crystalline hafnia", "design": {"dopant": "Zr", "codopant": "Mg", "share": 50}, "added_cations_1e14_per_cm2": {"Mg": 3.63, "Zr": 3.63}, "method": "Learned potentials made this structure. NEP89 quenched the two films, and PET-MAD relaxed them, and then, with every mass set to 25 u, melted the middle of the stack at 5000 K, held it at 3200 K for 4.5 ps, cooled it to 1400 K in 9 ps and then to 100 K, and relaxed it. r²SCAN at 500 eV (PAW, Γ point, dipole correction) then relaxed it for up to 12 steps, towards 0.12 eV/Å. Atoms tagged 0 stayed where the potentials put them, and those tagged 2 moved as one body. The undoped stacks' and crystalline oxides' values were calculated beforehand in the DFT code, with the same PAW files. A threshold shift is the vacuum step of a blank, which is the same stack with a layer of HfO₂, less this stack's.", "check_against_measurements": "This method missed its check: for six elements, differences between mean shifts were 0.32 V off, where 0.25 was allowed and predicting no change gives 0.44. That supports a large change's direction, and not its size. The other quantities are unchecked. No measured shift was compared for Zr.", "limits": "There is no silicon channel, gate metal or fixed charge, and the layer was put at the interface by hand. The potentials have no explicit long-range electrostatics. PET-MAD's energies favour large dipoles more than r²SCAN's do, so it probably exaggerates differences between layers. The slab's free faces can set its gap. The melt's height is fixed by an assumed volume for each oxide, which the added thickness mostly repeats.", "note": "This is one small glass. Its step scatters from glass to glass by 0.6 to 1.2 V, depending on the layer, so only the mean of many is a prediction. A state's shares are as the DFT code divides it among the atoms, and another division would give other shares.", "zero_of_the_shifts": "The blank only adds HfO₂ to HfO₂, which should shift nothing, yet its vacuum step lies 0.26 ± 0.05 V from that of the stack with no layer, for an unknown cause. So the zero of these shifts is unsure by about that much, and those from the blank were mostly more negative than the measured ones. This layer's mean shift is negative from the blank and positive from the stack with no layer, so the calculation doesn't show which way it moves a threshold.", "threshold_shift_of_all_cells_V": {"mean": -0.186, "standard_error": 0.068, "cells": 127, "mean_from_the_stack_with_no_layer": 0.075}, "r2SCAN": {"vacuum_step_hafnia_less_silica_eV": -2.219, "slab_gap_eV": 4.256, "highest_filled_state_shares": {"O": 0.96, "Si": 0.02, "Hf": 0.01, "Mg": 0.0, "Zr": 0.01}, "lowest_empty_state_shares": {"O": 0.39, "Si": 0.0, "Hf": 0.6, "Mg": 0.0, "Zr": 0.01}, "threshold_shift_V": 0.942, "largest_force_left_eV_per_angstrom": 0.11, "dopants": {"Mg": {"effective_coordination_number": 4.27, "oxygen_bond_angstrom": 2.042, "share_of_its_oxygens_on_Si": 0.33, "share_of_its_oxygens_on_Hf": 0.83}, "Zr": {"effective_coordination_number": 5.09, "oxygen_bond_angstrom": 2.073, "share_of_its_oxygens_on_Si": 0.47, "share_of_its_oxygens_on_Hf": 0.58}}, "Si_O_Si_bridges": 39, "oxygens_on_one_Si": 18, "O_O_bonds": 0}, "structure_from_the_learned_potentials": {"cell_angstrom": [10.5, 10.5, 29.0], "elements": "O O O O O O Si O Si Si Si O O O O O Si Si Si O O O O O O Si Si Si O O O Si O O O O Si O O O O Si O O O O Si Si O O Si Si O O Si O O O O O Si Si Si Si O O O Si O O O Si O O Hf O O Hf Hf Hf O O O Hf O O O O Hf O O O Hf O O Hf O O O O Hf O Hf O O Hf O O O O O O Hf Hf Hf O Hf Hf O O O Hf Hf O Hf O O O Hf O Hf O O O O O O O O Hf Hf O O Hf O O O Mg Zr Zr O O Zr O O O Zr O O O Mg Mg O Mg", "tags": "01000110010010111010110110011101111010000110111101110000110000011010101022221112112112212212212122211122122221112211111112221112121121212122221111111111111111111111", "positions_angstrom": [[2.609, 7.785, 8.533], [7.734, 3.935, 11.517], [5.663, 5.964, 8.75], [4.306, 8.141, 6.584], [8.296, 1.01, 6.421], [0.32, 4.965, 19.82], [9.56, 0.074, 12.181], [8.242, 5.737, 7.744], [5.286, 4.387, 8.683], [8.999, 2.924, 11.544], [10.488, 8.053, 6.698], [6.395, 3.799, 7.674], [5.448, 5.403, 12.096], [2.153, 3.563, 5.964], [5.46, 3.731, 10.176], [1.525, 9.903, 9.05], [4.16, 5.904, 12.963], [8.825, 5.439, 6.258], [1.321, 8.327, 9.264], [3.838, 4.085, 8.021], [4.988, 0.955, 10.622], [3.531, 7.192, 12.24], [0.274, 1.742, 6.254], [9.664, 2.977, 10.071], [6.91, 7.765, 12.468], [6.728, 1.001, 6.751], [0.624, 3.317, 6.499], [8.568, 9.724, 15.902], [7.741, 7.186, 10.013], [0.133, 0.388, 11.03], [6.477, 1.127, 8.379], [5.834, 0.127, 9.534], [5.651, 1.6, 16.178], [6.849, 9.657, 10.365], [5.861, 3.027, 12.972], [6.797, 8.0, 7.768], [0.71, 3.311, 9.592], [1.538, 8.068, 6.18], [9.853, 0.628, 8.449], [2.889, 5.972, 6.509], [6.051, 10.086, 6.327], [2.485, 8.4, 12.02], [1.508, 1.897, 9.498], [4.785, 4.361, 5.604], [3.044, 1.799, 12.237], [3.024, 4.771, 13.156], [4.14, 0.629, 11.981], [0.585, 0.593, 9.505], [9.567, 6.902, 5.96], [1.465, 4.172, 10.702], [7.568, 8.402, 11.13], [9.026, 3.879, 16.164], [9.976, 4.324, 5.929], [4.895, 9.647, 8.649], [7.15, 6.618, 8.562], [6.222, 2.207, 5.767], [1.633, 8.66, 13.366], [1.416, 7.999, 10.841], [7.487, 4.775, 5.495], [0.604, 3.731, 8.053], [3.409, 4.463, 6.487], [5.507, 8.925, 7.33], [6.265, 3.812, 6.053], [6.101, 3.977, 11.675], [3.35, 9.729, 11.706], [0.049, 7.833, 8.35], [4.78, 6.261, 14.444], [2.859, 7.511, 6.949], [10.185, 3.225, 12.603], [9.984, 9.557, 6.349], [10.323, 0.234, 13.622], [9.77, 0.587, 6.842], [8.731, 3.627, 21.491], [1.738, 8.878, 21.498], [6.982, 10.291, 21.976], [3.482, 1.232, 23.505], [2.176, 8.189, 16.034], [6.783, 7.393, 14.42], [3.594, 1.538, 16.898], [5.233, 2.379, 23.079], [3.238, 7.644, 19.411], [5.452, 4.696, 17.719], [3.487, 8.923, 23.456], [1.859, 3.326, 12.52], [6.824, 7.568, 19.515], [1.735, 6.156, 21.688], [6.984, 6.482, 23.5], [10.137, 5.05, 15.842], [6.983, 5.041, 21.975], [1.734, 3.628, 21.493], [1.854, 0.077, 17.858], [5.237, 3.625, 21.492], [3.483, 10.291, 21.979], [3.344, 4.638, 19.805], [8.733, 8.876, 21.494], [6.941, 6.131, 17.933], [10.485, 6.482, 23.502], [5.232, 0.904, 21.69], [6.984, 1.233, 23.501], [6.848, 10.076, 19.731], [1.51, 3.83, 16.168], [8.768, 7.152, 17.961], [8.733, 2.379, 23.076], [3.485, 3.674, 23.45], [1.835, 2.542, 17.742], [1.736, 7.627, 23.08], [1.734, 0.906, 21.69], [10.483, 1.234, 23.503], [3.486, 6.48, 23.501], [5.19, 7.453, 17.566], [7.944, 0.416, 15.005], [3.556, 10.083, 19.958], [10.484, 10.292, 21.979], [3.484, 5.041, 21.974], [1.899, 6.092, 19.183], [5.188, 0.492, 13.232], [8.564, 3.245, 19.376], [5.21, 3.706, 19.382], [0.728, 7.655, 18.683], [3.109, 0.095, 15.473], [4.834, 10.011, 17.688], [5.234, 7.628, 23.076], [1.734, 2.378, 23.078], [10.483, 8.924, 23.454], [1.785, 9.246, 19.346], [10.15, 10.102, 16.308], [8.497, 1.558, 18.044], [8.734, 0.903, 21.688], [8.478, 8.71, 19.196], [5.232, 8.876, 21.491], [5.044, 8.668, 19.343], [7.033, 4.852, 19.795], [5.234, 6.153, 21.686], [7.834, 9.667, 17.406], [6.981, 8.924, 23.451], [1.312, 2.846, 14.45], [6.984, 3.675, 23.452], [8.478, 8.295, 15.165], [10.481, 3.675, 23.449], [10.484, 5.043, 21.976], [8.734, 7.628, 23.079], [8.735, 6.155, 21.688], [1.762, 5.516, 17.319], [0.071, 1.141, 17.936], [10.312, 10.031, 19.601], [8.491, 1.399, 12.109], [6.923, 5.974, 15.889], [9.883, 2.114, 14.274], [6.56, 0.906, 18.11], [1.368, 9.684, 14.998], [8.899, 9.154, 11.782], [10.382, 2.309, 19.536], [6.439, 1.592, 14.292], [8.342, 4.293, 17.603], [4.587, 1.984, 18.581], [10.186, 2.652, 16.456], [4.181, 8.671, 16.251], [3.532, 3.382, 16.009], [6.798, 2.336, 19.598], [8.169, 3.198, 14.983], [10.468, 6.678, 17.011], [5.051, 4.829, 15.821], [5.622, 8.826, 14.99], [1.564, 3.262, 19.628]]}, "structure_after_r2SCAN": {"cell_angstrom": [10.5, 10.5, 29.0], "elements": "O O O O O O Si O Si Si Si O O O O O Si Si Si O O O O O O Si Si Si O O O Si O O O O Si O O O O Si O O O O Si Si O O Si Si O O Si O O O O O Si Si Si Si O O O Si O O O Si O O Hf O O Hf Hf Hf O O O Hf O O O O Hf O O O Hf O O Hf O O O O Hf O Hf O O Hf O O O O O O Hf Hf Hf O Hf Hf O O O Hf Hf O Hf O O O Hf O Hf O O O O O O O O Hf Hf O O Hf O O O Mg Zr Zr O O Zr O O O Zr O O O Mg Mg O Mg", "tags": "01000110010010111010110110011101111010000110111101110000110000011010101022221112112112212212212122211122122221112211111112221112121121212122221111111111111111111111", "positions_angstrom": [[2.609, 7.785, 8.533], [7.56, 3.929, 11.568], [5.663, 5.964, 8.75], [4.306, 8.141, 6.584], [8.296, 1.01, 6.421], [-0.168, 4.9, 19.473], [9.428, 0.03, 12.078], [8.242, 5.737, 7.744], [5.286, 4.387, 8.683], [8.833, 2.93, 11.467], [10.488, 8.053, 6.698], [6.395, 3.799, 7.674], [5.308, 5.405, 12.326], [2.153, 3.563, 5.964], [5.338, 3.818, 10.213], [1.551, 9.936, 9.007], [3.872, 5.951, 12.926], [8.825, 5.439, 6.258], [1.31, 8.358, 9.218], [3.838, 4.085, 8.021], [4.874, 0.98, 10.535], [3.362, 7.159, 12.022], [0.274, 1.742, 6.254], [9.493, 3.036, 9.994], [6.692, 7.771, 12.302], [6.728, 1.001, 6.751], [0.624, 3.317, 6.499], [8.235, 9.59, 15.67], [7.747, 7.185, 9.986], [0.066, 0.298, 10.99], [6.477, 1.127, 8.379], [5.796, 0.155, 9.512], [5.293, 1.5, 15.962], [6.825, 9.71, 10.335], [5.563, 2.964, 12.894], [6.797, 8.0, 7.768], [0.569, 3.344, 9.591], [1.538, 8.068, 6.18], [9.853, 0.628, 8.449], [2.889, 5.972, 6.509], [6.051, 10.086, 6.327], [2.329, 8.405, 11.917], [1.398, 1.941, 9.601], [4.785, 4.361, 5.604], [2.89, 1.789, 12.115], [2.8, 4.76, 13.14], [3.964, 0.609, 11.839], [0.571, 0.581, 9.501], [9.567, 6.902, 5.96], [1.282, 4.234, 10.703], [7.479, 8.406, 11.054], [8.629, 3.814, 15.858], [9.976, 4.324, 5.929], [4.895, 9.647, 8.649], [7.15, 6.618, 8.562], [6.222, 2.207, 5.767], [1.543, 8.618, 13.296], [1.24, 8.011, 10.778], [7.487, 4.775, 5.495], [0.604, 3.731, 8.053], [3.409, 4.463, 6.487], [5.507, 8.925, 7.33], [6.265, 3.812, 6.053], [5.93, 4.0, 11.723], [3.171, 9.722, 11.532], [0.049, 7.833, 8.35], [4.259, 6.48, 14.439], [2.859, 7.511, 6.949], [10.012, 3.22, 12.527], [9.984, 9.557, 6.349], [10.136, 0.165, 13.536], [9.77, 0.587, 6.842], [8.26, 3.551, 21.13], [1.267, 8.802, 21.137], [6.51, 10.216, 21.616], [3.01, 1.156, 23.145], [1.816, 8.103, 15.935], [6.562, 7.31, 14.211], [3.184, 1.406, 16.61], [4.762, 2.303, 22.718], [2.775, 7.566, 19.06], [5.046, 4.559, 17.398], [3.016, 8.847, 23.096], [1.683, 3.275, 12.442], [6.402, 7.469, 19.202], [1.263, 6.08, 21.328], [6.513, 6.406, 23.14], [9.731, 4.967, 15.502], [6.512, 4.965, 21.614], [1.263, 3.552, 21.133], [1.448, 0.02, 17.421], [4.765, 3.549, 21.132], [3.012, 10.215, 21.619], [2.878, 4.569, 19.452], [8.262, 8.8, 21.134], [6.513, 6.008, 17.644], [10.014, 6.406, 23.142], [4.761, 0.828, 21.33], [6.512, 1.157, 23.14], [6.416, 9.965, 19.425], [1.145, 3.75, 15.938], [8.325, 7.022, 17.64], [8.261, 2.303, 22.716], [3.014, 3.598, 23.09], [1.421, 2.457, 17.479], [1.264, 7.551, 22.72], [1.263, 0.83, 21.329], [10.012, 1.158, 23.143], [3.014, 6.404, 23.141], [4.776, 7.275, 17.283], [7.679, 0.272, 14.735], [3.092, 10.003, 19.592], [10.012, 10.217, 21.618], [3.013, 4.965, 21.614], [1.416, 6.047, 18.858], [4.974, 0.384, 13.089], [8.108, 3.148, 19.043], [4.736, 3.582, 19.036], [0.207, 7.588, 18.401], [2.896, -0.07, 15.186], [4.46, 9.835, 17.368], [4.763, 7.552, 22.716], [1.262, 2.303, 22.718], [10.012, 8.848, 23.094], [1.358, 9.176, 18.937], [9.77, 9.992, 16.142], [8.07, 1.468, 17.716], [8.262, 0.827, 21.328], [8.06, 8.574, 18.88], [4.761, 8.8, 21.131], [4.605, 8.555, 19.002], [6.569, 4.758, 19.459], [4.763, 6.077, 21.326], [7.429, 9.541, 17.125], [6.51, 8.849, 23.09], [1.084, 2.633, 14.301], [6.512, 3.6, 23.092], [8.278, 8.126, 14.973], [10.009, 3.599, 23.089], [10.012, 4.967, 21.615], [8.263, 7.552, 22.719], [8.263, 6.079, 21.328], [1.322, 5.475, 17.006], [-0.371, 1.074, 17.655], [9.92, 9.998, 19.275], [8.382, 1.368, 11.967], [6.539, 5.795, 15.57], [9.614, 2.013, 14.106], [6.133, 0.784, 17.823], [1.083, 9.629, 14.914], [8.799, 9.089, 11.756], [9.928, 2.254, 19.239], [6.181, 1.5, 14.152], [7.939, 4.209, 17.292], [4.138, 1.836, 18.298], [9.792, 2.597, 16.177], [3.894, 8.442, 15.862], [3.164, 3.304, 15.807], [6.348, 2.242, 19.271], [7.808, 3.057, 14.702], [10.003, 6.626, 16.632], [4.597, 4.766, 15.542], [5.534, 8.788, 14.85], [1.095, 3.226, 19.284]]}, "run_times": ["melt and quench of 2 cells with the learned potential PET-MAD, 64 runs (164 atoms): 2,145 to 4,724 s each on 4 vCPUs (AMD EPYC, Intel Xeon).", "r²SCAN relaxation, 127 runs (164 atoms): 98 to 1,416 s each on 16 vCPUs (AMD EPYC, Intel Xeon).", "HSE06 single point, 4 runs (164 atoms): 370 to 740 s each on 16 vCPUs (AMD EPYC, Intel Xeon)."]}